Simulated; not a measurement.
{"material": "amorphous HfO₂", "defect": "Fe in place of Hf", "method": "These results are calculated by density functional theory, in the hybrid HSE06 unless a key names another functional. The film is modelled by 6 periodic cells, with no surface, which were chosen from 12 for a low energy and a wide gap. First the learned potential PET-MAD-S 1.6 quenched them from the melt at about 70 K/ps, with springs to keep hot anions from pairing. r²SCAN then aged each by keeping whichever of over 100 local disturbances lowered it, and r²SCAN+rVV10 relaxed it to zero stress. Plain r²SCAN then relaxed its atoms once more. Each site is a random Hf atom of a cell. The film only relaxes about the defect, and isn't melted or annealed with it, so an impurity that was there during growth may be bonded otherwise. Our plane-wave PAW DFT code relaxed each charge at fixed volume and spin, first in r²SCAN (500 eV) from distorted starts and from the neighbouring charges' structures, and then in HSE06 (450 eV) from the best of those, and at some sites also from the bond that two holes make in the cell with nothing added, at Γ. Spin–orbit coupling and zero-point motion are left out. Charged cells have Kumagai and Oba's correction, and vertical levels that of Gake et al., both in our own code, with the film's dielectric constants from perturbation theory in r²SCAN, at Γ in one to three of its cells. A carrier that is trapped away from the defect gets a point charge of its own, even in a neutral cell. Where such a neutral has one pair and no spin, the defect's point charge is shifted by the dipole of the ions' moves. With a distant carrier the correction is rough, and can be off by more than the error stated below.", "known_error": "In our tests, mostly on vacancies, H and main-group guests in oxides and nitrides, a site's thermodynamic level in HSE06 moved by 0.05 eV in VASP at the same structures (root mean square), by 0.2 in a cell four times as large, and by 0.2 with 60% more starts, which moved a mean of six sites by 0.1. Most hardly moved, and a few by 1 eV or more. Those starts moved HSE06's vertical levels by 0.4 eV, and formation energies in both HSE06 and r²SCAN by 0.2, apart from two sites in Si₃N₄. Where we compared them, HSE06's gaps of such cells lay from about 1.5 eV under measured ones (SiO₂ and AlN) to about 1 over (Nb₂O₅), so whether a level near an edge is in a real film's gap isn't settled.", "check_against_measurements": "In HSE06, eleven vertical levels in amorphous oxides were 0.9 eV from measured absorption, photoemission and detrapping energies (root mean square), which misses our bar of 0.6, though an absorption also has the attraction that these leave out. The error in a change was 1.2 eV, against 2.1 for predicting none. HSE06's thermodynamic levels in two silicate glasses failed against redox potentials in melts: under 80% of pairs were in order, and changes were worse than predicting none. A melt compensates each charge and these cells don't, and the errors follow the defect's charge, by about 1 eV for each unit.", "definitions": "A level is the Fermi level at which two relaxed charges are equal in energy, whatever barrier lies between them. A vertical level keeps the atoms of its first charge, and has no attraction between electron and hole. Each method's edges are its own highest filled and lowest empty levels of the same cell with nothing added. They can be tail states, and they and the film's own traps can lie on the miscoordinated atoms that a fast quench leaves. U is the level at which a charge gains an electron less that at which it loses one. It is given only at sites where every carrier is on or beside the defect, and the spin on the Fe changes in both steps with no bond between anions made or broken, so its mean needn't be the difference of the mean levels. A carrier counts as spread if under about half of it lies in a sphere of 15 atoms' volume. So small a cell can't hold a shallow, hydrogen-like state. A state with no unpaired electron is spin-restricted. Each method has its own state of each charge, which is the lowest that it found before any correction, except that one with a spread carrier has to be 0.7 eV lower to count, and one with a carrier trapped elsewhere 0.5 eV. Charges that weren't tried can be lower, as the film itself can trap further carriers. A bond is any contact within 0.45 Å of the covalent radii's sum that no third atom bridges at over 80°. But two cations, or two anions, that have two N or O neighbours in common count as bonded only if they share a filled orbital near the gap. Formation energies have the Fermi level at the method's own valence edge, and exchange atoms with bcc Fe and hcp Hf. They leave out what the glass itself gained, where undoing the defect shows a gain. If the Fe held all the change, its formal valence would be the charge plus 4. An atom's spin or share is that in its Voronoi cell. Where a state lists contacts between the film's cations, two that have an N or O neighbour in common appear only if they share a filled orbital near the gap. A real bond can be missing from that list.", "charges_tried": ["+1", "0", "−1", "−2", "−3"], "site": "1 of 6", "place_angstrom": [6.95, 5.21, 3.91], "bonds_of_the_Hf_that_was_there_in_r2scan": "O at 2.08, O at 2.10, O at 2.13, O at 2.15, O at 2.16, O at 2.17, O at 2.24 Å", "the_host_cells_atoms_by_number_of_bonds_in_r2scan": {"Hf": {"6": 14, "7": 14, "8": 8}, "O": {"2": 1, "3": 41, "4": 29, "5": 1}}, "structure_before_relaxing_made_from_the_r2scan_host": {"lattice_angstrom": [[10.566, 0.143, -0.157], [0.142, 10.863, -0.103], [-0.16, -0.101, 11.085]], "positions_angstrom": {"Hf1": [2.83, 9.88, 4.2], "Hf2": [1.1, 7.46, 5.82], "Hf3": [1.39, 3.92, 6.67], "Hf4": [3.85, 0.9, 6.82], "Hf5": [7.63, 8.93, 0.02], "Hf6": [0.51, 0.97, 2.54], "Hf7": [5.43, 5.91, 0.82], "Hf8": [6.88, 2.79, 9.57], "Hf9": [0.2, 3.37, 9.79], "Hf10": [7.76, 5.95, 9.0], "Hf11": [4.7, 8.28, 9.58], "Hf12": [6.27, 1.46, 5.02], "Hf13": [2.4, 4.17, 1.29], "Hf14": [4.3, 10.54, 1.34], "Hf15": [9.91, 8.02, 3.05], "Hf16": [9.15, 10.54, 5.29], "Hf17": [3.37, 2.3, 9.87], "Hf18": [4.66, 7.24, 6.59], "Hf19": [7.89, 0.35, 2.36], "Hf20": [9.37, 0.56, 10.02], "Hf21": [6.86, 10.21, 8.13], "Hf22": [10.09, 8.23, 8.78], "Hf23": [8.76, 3.55, 6.16], "Hf24": [6.33, 8.5, 3.11], "Hf25": [0.06, 4.59, 3.46], "Hf26": [2.98, 2.38, 4.25], "Hf27": [1.3, 10.69, 7.79], "Hf28": [5.25, 2.62, 1.64], "Hf29": [8.43, 3.65, 1.19], "Hf30": [0.07, 6.25, 0.44], "Hf31": [7.87, 7.48, 5.91], "Hf32": [2.57, 5.91, 9.0], "Hf33": [5.49, 4.24, 6.86], "Hf34": [1.37, 9.25, 11.39], "Hf35": [3.57, 5.76, 3.68], "O36": [3.37, 9.23, 10.92], "O37": [9.57, 8.49, 5.09], "O38": [4.22, 0.54, 4.81], "O39": [8.63, 4.25, 3.15], "O40": [2.27, 2.12, 6.36], "O41": [9.65, 5.28, 9.69], "O42": [1.65, 5.54, 2.61], "O43": [7.63, 1.1, 8.89], "O44": [7.4, 4.0, 7.93], "O45": [3.64, 5.94, 1.58], "O46": [0.39, 12.24, 8.94], "O47": [6.81, 3.52, 5.24], "O48": [5.11, 5.43, 5.17], "O49": [10.19, 3.73, 7.6], "O50": [8.99, 2.66, 10.37], "O51": [10.46, 3.65, 5.08], "O52": [4.62, 2.68, 5.79], "O53": [3.1, 7.26, 5.18], "O54": [4.35, 1.15, 11.2], "O55": [5.33, 8.9, 7.7], "O56": [0.48, 11.11, 0.58], "O57": [2.15, -0.59, 2.12], "O58": [1.9, 2.61, -0.04], "O59": [2.14, 3.74, 8.69], "O60": [1.23, 8.68, 4.12], "O61": [7.28, 10.46, 4.15], "O62": [7.04, 4.73, 10.56], "O63": [3.84, 1.41, 2.5], "O64": [6.16, 7.8, 1.01], "O65": [2.97, 0.69, 8.67], "O66": [1.38, 2.88, 2.81], "O67": [6.01, 9.84, 10.01], "O68": [10.43, 4.32, 0.96], "O69": [8.49, 10.78, 0.35], "O70": [8.93, 7.05, 7.67], "O71": [0.64, 8.7, 7.35], "O72": [0.51, 8.13, 1.46], "O73": [8.61, 9.6, 9.19], "O74": [5.5, 6.5, 3.01], "O75": [8.98, 7.48, 10.52], "O76": [10.68, 6.4, 4.44], "O77": [6.57, 1.85, 3.04], "O78": [4.28, 3.85, 0.23], "O79": [2.4, 4.37, 4.91], "O80": [1.57, 5.08, 10.73], "O81": [3.95, 5.31, 7.51], "O82": [3.97, 3.81, 2.96], "O83": [7.83, 7.12, 3.82], "O84": [8.25, 5.44, 5.61], "O85": [5.99, 8.08, 5.23], "O86": [9.84, 10.76, 3.3], "O87": [0.06, 11.17, 6.43], "O88": [6.11, -0.6, 1.78], "O89": [9.62, 6.34, 2.04], "O90": [6.39, 6.3, 7.3], "O91": [4.21, 6.37, 10.19], "O92": [3.28, 7.69, 8.19], "O93": [6.61, 7.43, 9.67], "O94": [6.91, 2.36, 0.45], "O95": [5.85, 0.65, 6.95], "O96": [9.22, 1.97, 2.02], "O97": [1.09, 7.4, 10.07], "O98": [8.2, 1.56, 5.74], "O99": [6.47, 4.42, 1.95], "O100": [8.0, 9.49, 6.66], "O101": [0.52, 9.84, 9.56], "O102": [8.29, 8.94, 2.13], "O103": [1.32, 5.94, 7.26], "O104": [1.69, 0.76, 4.18], "O105": [2.78, 10.13, 6.31], "O106": [4.37, 9.18, 3.05], "O107": [5.03, 2.86, 8.65], "Fe108": [6.95, 5.21, 3.91]}}, "gap_in_hse06_ev": 5.63, "gap_in_r2scan_ev": 4.49, "levels": [{"charges": "+1/0", "above_valence_edge_in_hse06_ev": 2.73, "below_conduction_edge_in_hse06_ev": 2.9, "above_valence_edge_in_r2scan_ev": 1.66, "notes_on_hse06": ["Here the spin changes on the atoms beside the Fe, and hardly on the Fe itself."]}, {"charges": "0/−1", "above_valence_edge_in_hse06_ev": 1.37, "below_conduction_edge_in_hse06_ev": 4.26, "above_valence_edge_in_r2scan_ev": 0.72, "notes_on_hse06": ["Here the spin changes on the atoms beside the Fe, and hardly on the Fe itself."]}, {"charges": "−1/−2", "above_valence_edge_in_hse06_ev": 3.24, "below_conduction_edge_in_hse06_ev": 2.39, "above_valence_edge_in_r2scan_ev": 2.8}, {"charges": "−2/−3", "above_valence_edge_in_hse06_ev": 5.76, "below_conduction_edge_in_hse06_ev": -0.13, "above_valence_edge_in_r2scan_ev": 4.6, "notes_on_hse06": ["Here it lies above the conduction edge, so charge −3 is at best metastable."]}, {"charges": "+1/−1", "above_valence_edge_in_hse06_ev": 2.05, "below_conduction_edge_in_hse06_ev": 3.58, "above_valence_edge_in_r2scan_ev": 1.19}], "vertical_levels": [{"from_charge": "+1", "to_charge": "0", "above_valence_edge_in_hse06_ev": 3.98, "below_conduction_edge_in_hse06_ev": 1.66}, {"from_charge": "0", "to_charge": "−1", "above_valence_edge_in_hse06_ev": 3.25, "below_conduction_edge_in_hse06_ev": 2.39}, {"from_charge": "−1", "to_charge": "0", "above_valence_edge_in_hse06_ev": 0.03, "below_conduction_edge_in_hse06_ev": 5.6}, {"from_charge": "−1", "to_charge": "−2", "above_valence_edge_in_hse06_ev": 4.21, "below_conduction_edge_in_hse06_ev": 1.42}, {"from_charge": "−2", "to_charge": "−1", "above_valence_edge_in_hse06_ev": 2.29, "below_conduction_edge_in_hse06_ev": 3.34}, {"from_charge": "−3", "to_charge": "−2", "above_valence_edge_in_hse06_ev": 4.0, "below_conduction_edge_in_hse06_ev": 1.64}], "u_by_charge_in_hse06_ev": {"−2": 2.52}, "states_in_hse06": [{"charge": "+1", "unpaired_electrons": 5, "carriers": "on or beside the defect", "lowest_of_the_charges_tried_at_fermi_levels": "below 2.05 eV", "formation_energy_in_r2scan_ev": 6.59, "correction_included_in_hse06_ev": -0.13, "bonds_of_the_added_Fe": "O at 1.89, O at 1.97, O at 2.04, O at 2.10, O at 2.13 Å", "new_bonds_between_anions": ["O45–O74 at 1.45 Å"], "atoms_with_most_spin": [{"atom": "Fe108", "spin": 4.27}, {"atom": "O39", "spin": 0.18, "from_the_added_atom_angstrom": 1.9, "bonds": "Fe at 1.89, Hf at 2.05, Hf at 2.05 Å"}, {"atom": "O83", "spin": 0.14, "from_the_added_atom_angstrom": 2.0, "bonds": "Fe at 1.97, Hf at 2.12, Hf at 2.14, Hf at 2.56 Å"}, {"atom": "O84", "spin": 0.14, "from_the_added_atom_angstrom": 2.0, "bonds": "Hf at 2.02, Fe at 2.04, Hf at 2.07 Å"}], "other_minima": [{"uncorrected_energy_over_this_in_hse06_ev": 1.14, "unpaired_electrons": 5}, {"uncorrected_energy_over_this_in_hse06_ev": 1.79, "unpaired_electrons": 3}, {"uncorrected_energy_over_this_in_hse06_ev": 1.82, "unpaired_electrons": 5}, {"uncorrected_energy_over_this_in_hse06_ev": 1.97, "unpaired_electrons": 3}, {"uncorrected_energy_over_this_in_hse06_ev": 1.99, "unpaired_electrons": 3, "carriers": "some trapped elsewhere in the film"}, {"uncorrected_energy_over_this_in_hse06_ev": 2.01, "unpaired_electrons": 5}, {"uncorrected_energy_over_this_in_hse06_ev": 2.08, "unpaired_electrons": 3}], "unpaired_electrons_tried_in_either_method": [1, 3, 5], "starts": {"HSE06": 8, "r²SCAN": 15}, "largest_force_ev_per_angstrom": 0.028, "relaxed_positions_of_atoms_that_moved_over_0.15_angstrom": {"Hf7": [5.71, 5.94, 0.45], "Hf13": [2.35, 4.0, 1.28], "Hf28": [5.29, 2.77, 1.67], "Hf35": [3.48, 5.74, 3.85], "O42": [1.8, 5.55, 2.45], "O45": [4.3, 6.47, 2.01], "O48": [4.93, 5.49, 5.31], "O64": [6.41, 7.65, 1.22], "O74": [5.17, 6.69, 3.14], "O81": [4.07, 5.36, 7.72], "O91": [3.99, 6.48, 10.4], "O93": [6.39, 7.12, 9.88], "O99": [6.52, 4.58, 1.96], "Fe108": [7.27, 5.13, 3.87]}}, {"charge": "0", "unpaired_electrons": 4, "carriers": "on or beside the defect", "formation_energy_in_r2scan_ev": 8.25, "bonds_of_the_added_Fe": "O at 1.91, O at 2.04, O at 2.04, O at 2.15, O at 2.18, O at 2.23 Å", "atoms_with_most_spin": [{"atom": "Fe108", "spin": 4.27}, {"atom": "O74", "spin": -0.62, "from_the_added_atom_angstrom": 2.2, "bonds": "Hf at 2.09, Hf at 2.21, Fe at 2.23 Å"}, {"atom": "O45", "spin": -0.23, "from_the_added_atom_angstrom": 3.9, "bonds": "Hf at 2.00, Hf at 2.07, Hf at 2.48 Å"}, {"atom": "O39", "spin": 0.17, "from_the_added_atom_angstrom": 1.9, "bonds": "Fe at 1.91, Hf at 2.06, Hf at 2.06 Å"}], "other_minima": [{"uncorrected_energy_over_this_in_hse06_ev": 0.18, "unpaired_electrons": 4}, {"uncorrected_energy_over_this_in_hse06_ev": 0.65, "unpaired_electrons": 4}, {"uncorrected_energy_over_this_in_hse06_ev": 1.33, "unpaired_electrons": 4}], "unpaired_electrons_tried_in_either_method": [0, 2, 4], "starts": {"HSE06": 4, "r²SCAN": 19}, "largest_force_ev_per_angstrom": 0.031, "relaxed_positions_of_atoms_that_moved_over_0.15_angstrom": {"Hf7": [5.59, 5.9, 0.55], "O45": [3.99, 6.05, 1.75], "O48": [4.91, 5.47, 5.35], "O64": [6.31, 7.65, 1.23], "O74": [5.48, 6.51, 3.33], "O81": [4.03, 5.33, 7.69], "O91": [4.05, 6.44, 10.27], "O93": [6.44, 7.21, 9.88], "Fe108": [7.21, 5.2, 3.84]}}, {"charge": "−1", "unpaired_electrons": 5, "carriers": "on or beside the defect", "lowest_of_the_charges_tried_at_fermi_levels": "above 2.05 eV and below 3.24 eV", "formation_energy_in_r2scan_ev": 8.97, "correction_included_in_hse06_ev": 0.28, "bonds_of_the_added_Fe": "O at 1.96, O at 2.08, O at 2.09, O at 2.10, O at 2.19, O at 2.20 Å", "atoms_with_most_spin": [{"atom": "Fe108", "spin": 4.27}, {"atom": "O39", "spin": 0.14, "from_the_added_atom_angstrom": 2.0, "bonds": "Fe at 1.96, Hf at 2.05, Hf at 2.06 Å"}, {"atom": "O84", "spin": 0.12, "from_the_added_atom_angstrom": 2.1, "bonds": "Hf at 2.02, Hf at 2.06, Fe at 2.08 Å"}, {"atom": "O83", "spin": 0.12, "from_the_added_atom_angstrom": 2.1, "bonds": "Hf at 2.08, Fe at 2.09, Hf at 2.13, Hf at 2.32 Å"}], "unpaired_electrons_tried_in_either_method": [1, 3, 5], "starts": {"HSE06": 1, "r²SCAN": 12}, "largest_force_ev_per_angstrom": 0.036}, {"charge": "−2", "unpaired_electrons": 4, "carriers": "on or beside the defect", "lowest_of_the_charges_tried_at_fermi_levels": "above 3.24 eV", "formation_energy_in_r2scan_ev": 11.77, "correction_included_in_hse06_ev": 0.74, "bonds_of_the_added_Fe": "O at 2.10, O at 2.18, O at 2.19, O at 2.21, O at 2.22, O at 2.30 Å", "atoms_with_most_spin": [{"atom": "Fe108", "spin": 3.71}], "unpaired_electrons_tried_in_either_method": [0, 2, 4], "starts": {"HSE06": 1, "r²SCAN": 13}, "largest_force_ev_per_angstrom": 0.011, "relaxed_positions_of_atoms_that_moved_over_0.15_angstrom": {"O48": [4.99, 5.47, 5.25], "O83": [7.92, 7.29, 3.82]}}, {"charge": "−3", "unpaired_electrons": 3, "carriers": "on or beside the defect", "formation_energy_in_r2scan_ev": 16.37, "correction_included_in_hse06_ev": 1.34, "bonds_of_the_added_Fe": "O at 2.00, O at 2.01, O at 2.02, O at 2.20, O at 2.40 Å", "atoms_with_most_spin": [{"atom": "Fe108", "spin": 3.25}, {"atom": "Hf7", "spin": -0.13, "from_the_added_atom_angstrom": 2.9, "bonds": "O at 1.97, O at 2.07, O at 2.10, O at 2.13, O at 2.21, O at 2.47, O at 2.61 Å"}, {"atom": "Hf29", "spin": -0.1, "from_the_added_atom_angstrom": 2.8, "bonds": "O at 2.02, O at 2.10, O at 2.13, O at 2.16, O at 2.21, O at 2.27, O at 2.42 Å"}], "other_minima": [{"uncorrected_energy_over_this_in_hse06_ev": -0.38, "unpaired_electrons": 5, "carriers": "some trapped elsewhere in the film"}, {"uncorrected_energy_over_this_in_hse06_ev": 0.08, "unpaired_electrons": 3}], "unpaired_electrons_tried_in_either_method": [1, 3, 5], "starts": {"HSE06": 3, "r²SCAN": 15}, "largest_force_ev_per_angstrom": 0.01, "relaxed_positions_of_atoms_that_moved_over_0.15_angstrom": {"O37": [9.68, 8.48, 5.2], "O39": [8.77, 4.1, 3.14], "O47": [6.82, 3.44, 5.44], "O48": [4.93, 5.48, 5.27], "O64": [5.96, 8.0, 0.89], "O75": [9.07, 7.58, 10.61], "O83": [7.97, 7.39, 3.83], "O84": [8.47, 5.48, 5.69], "O98": [8.27, 1.53, 5.6], "Fe108": [7.5, 5.64, 2.97]}}]}